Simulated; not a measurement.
{"formula": "HfN", "space_group": "Fm-3m", "property": "relaxed structure and ground state", "method": {"name": "SCAN", "program": "VASP 6.6.1", "in_general": "The crystal is relaxed with density functional theory in VASP, a plane-wave PAW code, using SCAN, a meta-GGA functional, with spin. DFT starts from a learned potential's guess (PET-MAD or PET-OMat) where that lies near the starting structure, and from the starting structure too where the guess goes far. A few collinear magnetic orders are tried wherever a moment survives, and the relaxation keeps the starting symmetry unless such an order lowers it. All this is at 0 K, for perfectly ordered crystals, without zero-point energy, spin–orbit coupling, a Hubbard U or long-range dispersion forces. VASP gives the energies, forces and stresses, and our own optimiser moves the atoms and the cell, with the stress corrected for the finite cutoff."}, "values": {"volume_Å3_per_atom": 11.45, "density_g_per_cm3": 13.96, "formation_energy_eV_per_atom": -1.854, "band_gap_eV": 0.0, "magnetic_order": "none"}, "structure": {"cell": {"a": 4.507}, "sites": [["Hf", "4a", 0, 0, 0], ["N", "4b", 0.5, 0.5, 0.5]], "relaxed_in": "SCAN", "starting_structure": "a measured one from the Crystallography Open Database", "before_relaxation": {"space_group": "Fm-3m", "cell": {"a": 4.518}, "sites": [["Hf", "4a", 0, 0, 0], ["N", "4b", 0.5, 0.5, 0.5]]}}, "measured": ["Measured at an unlisted temperature: a = 4.518 Å (Rudy, Metallurgical Transactions 1, 1249, 1970; COD 1539063). The relaxed volume is 0.7% smaller."], "notes_on_the_results": {"notes": ["Relaxed HfN: space group Fm-3m, 2 atoms in the primitive cell, 11.45 Å³ per atom, 13.96 g/cm³", "Neighbours: Hf has 6 N at 2.25 Å and 12 Hf at 3.19 Å [HfN₆ octahedron]. N has 6 Hf at 2.25 Å.", "Formation energy: −1.854 eV per atom, from hcp Hf (space group P6_3/mmc) and N₂ molecules.", "Magnetism: no moments. No lower state came from starting with parallel spins.", "Band gap (SCAN): none, so it is a metal. The density of states at the Fermi level, averaged over about 0.1 eV, is 0.30 per eV per atom."]}, "run_times": {"this_calculation": ["VASP, SCAN single point, 3 runs (2 atoms, light settings): from 27 s (12×12×12 k-mesh) to 60 s (12×12×12 k-mesh, spin-polarised) on 4 vCPUs (AMD EPYC), summing to 2.1 min.", "The learned potential PET-OMat, finite-difference Hessian to precondition DFT's relaxation, 2 runs (2 atoms): 7 to 8 s each on 4 vCPUs (AMD EPYC).", "VASP, SCAN relaxation, 2 runs (2 atoms, 3 steps): 79 s (2,000 k-points) and 2.8 min (17×17×17 k-mesh) on 4 vCPUs (AMD EPYC).", "VASP, SCAN single point with band energies (2 atoms, 12×12×12 k-mesh, bands at 177 k-points): 1.8 min on 4 vCPUs (AMD EPYC).", "Together these used 33 vCPU-minutes."]}}